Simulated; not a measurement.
{"formula": "NaLi2MnO4", "space_group": "Pmn2_1", "property": "magnetocrystalline anisotropy and orbital moments", "method": {"name": "r²SCAN with spin–orbit coupling, in the projected form, by second variation, without the spins' canting", "program": "dft", "known_error": "Our tests hardly cover such a crystal, and so don't give its error. r²SCAN has no unique form for spins that can tilt. On 60 random magnets with small cells, in the DFT code but with older PAW data and coarser k-meshes, the spin–orbit part in its multicollinear form, which we trust less, differed from the projected form's by a median of 21%, and had the other sign for 6."}, "notes": ["The anisotropy is for 0 K, and includes the dipolar energy. We haven't tested the orbital moments against measurements.", "An element's sites are numbered as they come in the structure.", "The remaining notes are on the crystal's structure and ground state.", "In our tests on oxides, the gap in r²SCAN with a U missed measured ones by 0.5 eV on average, and was about as often too wide as too narrow.", "r²SCAN+U can choose the wrong magnetic order, or give one to a crystal that really has none."], "caution": "Some of these results are doubtful; see the notes after them.", "values": {"anisotropy_constant_MJ_per_m3": 0.0032, "anisotropy_energy_meV_per_magnetic_atom": 0.0018, "easy_axis": "a", "hard_axis": "c", "direction_is_clear_of_the_known_error": false, "spin_magnetisation_T": 0.26, "orbital_moments_μB": {"spins along a": {"Mn": -0.021, "O1": 0.004, "O2": 0.004, "O3": 0.0}, "spins along b": {"Mn": -0.02, "O1": -0.002, "O2": 0.003, "O3": 0.002}}}, "structure": {"cell": {"a": 7.007, "b": 5.168, "c": 4.995}, "sites": [["Na", "2a", 0, 0.2095, 0], ["Li", "4b", 0.2486, 0.3186, 0.4842], ["Mn", "2a", 0, 0.8097, 0.4729], ["O", "2a", 0, 0.1339, 0.5327], ["O", "2a", 0, 0.7673, 0.136], ["O", "4b", 0.1981, 0.6716, 0.601]], "relaxed_in": "r²SCAN+U (U = 1.7 eV on Mn)", "starting_structure": "a calculated one from the Open Quantum Materials Database"}, "ground_state": {"method": "r²SCAN+U", "program": "dft", "energy_above_hull_meV_per_atom": 46, "magnetic_order": "ferromagnetic"}, "notes_on_the_results": {"notes": ["These values may be far off, even in sign, since it is an insulator whose Mn has 2 of one spin's d orbitals, and none of the other's, over 80% full.", "Spin–orbit coupling is added to the collinear state by second variation. In r²SCAN the spin moments within atomic spheres are Mn 1.49, O1 0.04, O2 0.05, O3 0.05 μB. This calculation leaves out the U, so its moments and gap differ from the ground state's. Without spin–orbit coupling, and on a rough k-mesh, the gap is about 2.0 eV.", "The easiest direction comes out as a. Spins along b cost 0.0018 meV per magnetic atom more, and along c, the hardest, 0.0039. The barrier between the first two is K = 0.0032 MJ/m³. K is less than semilocal functionals usually miss by in an insulator, so which direction is easier isn't settled.", "In meV per magnetic atom, the energy along b less that along a is made of +0.0011 from spin–orbit coupling in second variation and +0.0007 from the dipolar fields between the atoms (without a sample's shape). Half the change in each element's spin–orbit energy is Na +0.0001, Li +0.0000, Mn +0.0016, O −0.0006. That splits what two elements cause together equally between them, and would add up to the first part if second order were exact.", "Orbital moments are means over a site's atoms, projected on orthogonalised (Löwdin) atomic orbitals, in second variation, and positive where parallel to the atom's spin.", "The anisotropy field 2|K|/M would be 0.0308 T and the hardness 0.24, but no field, magnetic hardness or energy product is given as a value, since K's sign isn't settled.", "The dipolar part is summed over the spin density of the run without spin–orbit coupling. It leaves out each atom's field on itself, taking an atom to be all the points that lie nearest to it. With touching spheres as the atoms, it would be +0.0005 meV per magnetic atom, in place of +0.0007.", "In its projected form, r²SCAN sees the spin density only along the direction that is being tested, so a tilt of the spins away from that direction has no exchange field. Symmetry lets the spins cant when they lie along some of these directions. The projected form leaves out the energy of that canting, which can exceed the whole anisotropy, and reverse its sign. Second variation in the multicollinear form, which includes canting but can also give an ion a false anisotropy, above all one of spin ½, would make the whole energy along b less that along a −0.0015 meV per magnetic atom, in place of +0.0018, and c the easiest direction.", "The finest k-mesh has 512 points, with a smearing of 0.05 eV. The directions are compared by their free energies at that smearing. The PAW data and the cutoff, of 594 eV, are the defaults of the DFT code."]}, "run_times": {"this_property": ["r²SCAN single point (16 atoms, 64 k-points, spin-polarised): 24 s on 4 vCPUs (Intel Xeon).", "NumPy and SciPy, dipolar sum over the spin density: 13 s on 4 vCPUs (Intel Xeon).", "r²SCAN single point with force-theorem magnetic anisotropy, continued from the converged state, 3 runs (16 atoms, 64 k-points, spin-polarised): from 63 s to 4.5 min (512-point k-mesh for the non-self-consistent bands) on 4 vCPUs (Intel Xeon), summing to 9.3 min.", "Together these used 40 vCPU-minutes."]}}